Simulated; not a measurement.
{"property": "core-level binding energies and their shifts (XPS)", "surface": "TiN(111), with a full layer of NH in the places of the next N", "species": "ZrCl4 (zirconium tetrachloride), adsorbed whole. Its Zr is bonded to 3 N of the surface, in a hollow with no atom of the next layer beneath it. It accepts 5 hydrogen bonds.", "structure_from": "r²SCAN+rVV10 in our DFT code relaxed it, after a search with a learned potential. It's the lowest structure found in which the adsorbate stays whole, and its reactions, which may lead lower, weren't searched for. In that functional it lies at -1.66 eV from the clean slab and the free adsorbate.", "series": ["Core levels after adsorption of compounds of Zr on TiN(111), with a full layer of NH in the places of the next N, changing the ligands", "Core levels after adsorption of the compounds MCl4 on TiN(111), with a full layer of NH in the places of the next N, changing the central atom M", "Core levels after adsorption of ZrCl4 on NHx-ended nitrides, changing the nitride", "Core levels after adsorption of ZrCl4 on TiN(111), changing how the surface is ended"], "slab": "The slab was cut from the bulk crystal, with 7 atomic layers, of which 4 are Ti. The lowest 3 are held at the bulk's places. A held layer of O covers its back. Here its cell has 48 Ti, 48 N, 12 H, 12 O, Zr and 4 Cl in all, on 0.93 nm², which makes 1.08 of the added species per nm². The full, ordered layer is an idealised ending.", "definition": "A binding energy is the energy that takes one electron out of that atom's core shell, with the other electrons relaxed and the nuclei held, as in the main line of an X-ray photoelectron spectrum (XPS). It counts from the Fermi level. For a shift from a gas, the clean face's work function is added. A shift is this line less the other, so that a positive one is a higher binding energy. Its initial-state part is the change in the depth of the shell's Kohn–Sham level without a hole, and its final-state part is the rest, which is negative where the hole is better screened. Satellites, multiplets and vibrations are left out.", "method": "Plane-wave PAW DFT in VASP 6.6.1, in r²SCAN, RPBE and PBEsol, all on that one structure, with a cutoff of 450 eV, real-space projectors, Gaussian smearing of 0.15 eV, a shifted 3×3 mesh, and the Coulomb kernel cut off across the vacuum. The PAW files are Ti_sv, N_GW, H, O, Zr_sv and Cl_GW. Each energy is the difference of two self-consistent total energies, with and without the hole (ΔSCF). The hole is spherical and has no spin, and the rest of the core is frozen. The runs have no spin. The electron goes to the Fermi level. Our own classical correction, for a charge and its mirror image with the calculated dipole, takes out the repulsion of the hole's periodic images. Charges are Bader's, from critic2, and count the hole's own. They're only a rough guide to a shift, since a hole makes its atom's basin swell, and the border between two atoms of one element moves easily. So a species' gain of Bader electrons overstates what the hole draws from the slab, most of all where its atom is bonded to the surface. A bond here is a distance within about 0.4 Å of the sum of two covalent radii.", "scale": "The calculation gives only differences, so each functional is made to match one measured line of each element, which no shift depends on: Zr 3d5/2 at 178.8 eV from the Fermi level in zirconium (as given by the X-Ray Data Booklet); Cl 2p3/2 at 207.39 eV in HCl gas (as given by Beach, 1985); N 1s at 405.52 eV in NH3 gas (as given by Jana and Herbert, 2023); Ti 2p3/2 at 453.8 eV from the Fermi level in titanium (as given by the X-Ray Data Booklet).", "known_errors": "Our lab check was on faces of metals, clean and with atoms or small molecules. r²SCAN missed 19 measured shifts of the substrate's own top atoms by 0.07 eV on average, or 20% of their mean size (RPBE by 0.06 eV and PBEsol by 0.06 eV), and by 0.1 at most, and had the right sign in 15 of the 15 of 0.2 eV or more. It missed 34 binding energies by 0.20 eV on average, or 0.05% (RPBE by 0.26 eV and PBEsol by 0.27 eV), and by 0.7 at most. In a change of those from one species or surface to another it missed by 0.29 eV, or 23% of the changes' mean size. That met our own marks. It had no case like this one, with such a species on this sort of substrate, so these values' errors may be larger. A transition metal's own line in a compound is less sure: r²SCAN missed 6 measured shifts of Ti, Cr, Fe and Co between gases by 0.45 eV on average, or 18% (HSE06 by 0.30 eV). The scale of Zr and Ti is set in a metallic crystal, and carries over to other materials less well. On such scales r²SCAN's binding energies of gases were off from measurements by -0.1 to +0.1 eV for Sn, -1.2 to -0.3 eV for Ti, -1.1 to -0.3 eV for Cr, +0.3 to +0.4 eV for Fe and +0.2 to +0.9 eV for Co (at most 0.3%), and no other element was tested. A distance between such a line and another element's has that error too, and shifts between like compounds should be surer. On the molecules by which we chose the PAW files, r²SCAN's shifts differed on average from those of all-electron PySCF, whose whole core relaxes, by 0.05 eV for Zr (2%; 4 molecules; 0.05 eV in the final-state part alone), 0.09 eV for Cl (3%; 7 molecules; 0.03 eV in the final-state part alone), 0.04 eV for N (1%; 8 molecules; 0.02 eV in the final-state part alone) and 0.09 eV for Ti (3%; 3 molecules; 0.10 eV in the final-state part alone). In tests on Al, Cu or Ru, a line moved by 0.02 eV on average and 0.07 at most with the holes twice as far apart, at the same coverage (6 holes, in PBEsol); by 0.01 eV on average and 0.02 at most with a finer k-mesh (6 holes, in PBEsol); by 0.04 eV on average and 0.14 at most with a cutoff of 600 eV and exact projectors (6 holes, in r²SCAN). At the top of a tall species the holes' distance moved one by 0.11 eV. No thicker slab of a metal was tested. No shift of a surface species from a free molecule was checked against measurements, and such a one also has the error of the face's vacuum level. The lines are for this coverage, and include the field of the species in the other cells. In three PBEsol tests outside metals, a quarter of the coverage moved a line by 0.14 to 0.37 eV, or 14 to 27% of the species' change to the vacuum level. A line also depends on its structure: bonds 0.02 Å shorter moved one molecule's Hf 4f by 0.22 eV.", "substrate": {"about": "Its own lines are of a hole in a supercell of 128 atoms of the bulk crystal, at the slab's calculated lattice. The scales' crystals have lattices of their own, so even a pure metal's line can differ a little from the one that sets its scale.", "binding_energy_eV": {"Ti 2p3/2": {"r²SCAN": 454.73, "RPBE": 454.75, "PBEsol": 454.76}, "N 1s": {"r²SCAN": 397.22, "RPBE": 397.22, "PBEsol": 397.43}}, "clean_face's_work_function_eV": {"r²SCAN": 2.43, "RPBE": 2.39, "PBEsol": 2.54}, "work_function_with_the_species_in_r²SCAN_eV": 5.81}, "lines": [{"line": "Zr 3d5/2", "atom": "Zr1", "which_is": "Zr in ZrCl4, bonded to 4 Cl, and to 3 N of the surface", "atoms_like_it_with_itself": 1, "bond_lengths_ang": {"Cl": [2.48, 2.48, 2.51, 2.51], "surface N": [2.31, 2.32, 2.7]}, "height_over_the_clean_face's_outermost_heavy_atom_ang": 1.8, "binding_energy_eV": {"r²SCAN": 181.52, "RPBE": 181.24, "PBEsol": 181.15}, "shifts": [{"from": "free ZrCl4's Zr bonded to 4 Cl", "eV": {"r²SCAN": -5.4, "RPBE": -5.36, "PBEsol": -5.26}, "initial-state_part_in_r²SCAN_eV": -2.83, "final-state_part_in_r²SCAN_eV": -2.57}], "in_r²SCAN": {"bader_charge_without_and_with_the_hole_e": [2.4, 2.18], "species'_gain_of_bader_electrons_with_the_hole": 0.94, "correction_for_the_hole's_images_already_included_eV": -0.01}}, {"line": "Cl 2p3/2", "atom": "Cl2", "which_is": "Cl in ZrCl4, bonded to Zr", "atoms_like_it_with_itself": 4, "bond_lengths_ang": {"Zr": [2.48]}, "hydrogen_bonds": ["accepted from N, 2.21 Å from the H"], "height_over_the_clean_face's_outermost_heavy_atom_ang": 2.8, "binding_energy_eV": {"r²SCAN": 197.94, "RPBE": 197.9, "PBEsol": 197.96}, "shifts": [{"from": "free ZrCl4's Cl bonded to Zr", "eV": {"r²SCAN": -5.63, "RPBE": -5.61, "PBEsol": -5.51}, "initial-state_part_in_r²SCAN_eV": -3.87, "final-state_part_in_r²SCAN_eV": -1.76}], "in_r²SCAN": {"bader_charge_without_and_with_the_hole_e": [-0.65, 0.02], "species'_gain_of_bader_electrons_with_the_hole": 0.44, "correction_for_the_hole's_images_already_included_eV": -0.12}}, {"line": "N 1s", "atom": "N3", "which_is": "surface N bonded to H and 3 Ti, and to Zr of the species", "atoms_like_it_with_itself": 3, "bond_lengths_ang": {"H": [1.03], "Ti": [2.05, 2.07, 2.17], "species Zr": [2.31]}, "hydrogen_bonds": ["donated to Cl, 2.16 Å from the H"], "height_over_the_clean_face's_outermost_heavy_atom_ang": 0.1, "binding_energy_eV": {"r²SCAN": 396.85, "RPBE": 396.8, "PBEsol": 396.97}, "shifts": [{"from": "the substrate's own line", "eV": {"r²SCAN": -0.37, "RPBE": -0.42, "PBEsol": -0.47}, "initial-state_part_in_r²SCAN_eV": -0.85, "final-state_part_in_r²SCAN_eV": 0.48}], "in_r²SCAN": {"bader_charge_without_and_with_the_hole_e": [-1.6, -1.42], "range_of_the_like_atoms'_initial-state_shifts_from_this_one_eV": [-0.17, 0.01], "correction_for_the_hole's_images_already_included_eV": -0.01}}], "agreement_of_the_functionals": {"shifts_whose_sign_they_agree_on": 3, "shifts_whose_sign_they_disagree_on": 0, "their_mean_span": "0.12 eV, or 3% of the shifts' mean size"}, "clean_face's_top_atoms'_binding_energies_in_r²SCAN_eV": ["N bonded to H and 3 Ti, 0.0 Å deep: 396.56", "N bonded to 6 Ti, 2.3 Å deep: 397.12"], "structure": {"about": "In Å, with z along the outward normal. The atoms with lines are numbered, and the rest of the species and the slab's nearest atoms follow.", "cell_ang": [[10.347, 0.0, 0.0], [-5.174, 8.961, 0.0], [0.0, 0.0, 23.0]], "atoms": ["Zr1 0.00 0.00 0.00", "Cl2 -0.65 -2.19 0.96", "N3 1.00 1.13 -1.75", "Cl 2.20 -0.62 0.95", "Cl 0.59 2.23 0.99", "Cl -2.21 0.70 0.98", "H 1.33 1.73 -0.98", "Ti 1.90 -0.31 -2.90", "Ti -0.71 1.22 -2.92", "Ti 1.90 2.70 -2.95", "H -2.17 -0.29 -0.97", "H -1.48 -3.20 -0.83", "H 3.49 -0.33 -0.83", "N -1.49 -0.30 -1.75", "H 1.22 -2.13 -0.86", "H 1.01 4.08 -0.82", "H -4.07 1.15 -0.82", "N 1.01 -1.76 -1.79", "H -1.56 2.66 -0.81", "N 0.17 -0.30 -4.12", "N 2.76 1.18 -4.14", "N 0.16 2.68 -4.14", "N -1.56 2.69 -1.83", "N 3.63 -0.30 -1.85", "N 1.03 4.16 -1.84", "N 3.60 2.67 -1.83", "N -1.56 -3.30 -1.85", "H 3.58 2.69 -0.81", "N -4.13 1.18 -1.84", "Ti -0.69 -1.81 -2.90"]}, "run_times": ["the ground state of a slab in VASP, in PBEsol and then RPBE and then r²SCAN (125 atoms): 2,634 s on 16 vCPUs (Intel Xeon).", "a core hole of a slab in VASP, in PBEsol and then RPBE and then r²SCAN, 3 runs (125 atoms): 2,192 to 4,755 s each on 16 vCPUs (AMD EPYC, Intel Xeon)."]}